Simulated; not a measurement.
{"formula": "La2Ti2O7", "space_group": "P2_1", "property": "a calculation that gave no result", "of": "a U for most anions' p and metals' d shells, and the gap", "method": {"name": "ACBN0, starting from the crystal as relaxed in r²SCAN", "program": "Octopus 16.4", "in_general": "ACBN0 gives most anions' p shells and most metals' filled or filling d shells a U, from their Hartree–Fock energy, self-consistently in PBEsol without spin–orbit coupling. Its orbitals aren't orthogonalised, which can change gaps by 1 eV. A magnet starts from its ground state's order, and its orbitals' states aren't searched. On 67 crystals, four magnetic, our tests missed measured gaps by 0.5 eV on average, and by up to 2.4. Our own scripts read the gaps from them."}, "notes": ["Its times may leave out other runs that it had begun."], "structure": {"cell": {"a": 7.784, "b": 5.564, "c": 13.078, "beta": 98.57}, "sites": [["La", "2a", 0.1474, 0, 0.0819], ["La", "2a", 0.2267, 0.5906, 0.4026], ["La", "2a", 0.2792, 0.0963, 0.6148], ["La", "2a", 0.3505, 0.5429, 0.8894], ["Ti", "2a", 0.0318, 0.5845, 0.6193], ["Ti", "2a", 0.0775, 0.0533, 0.8225], ["Ti", "2a", 0.4168, 0.5491, 0.1741], ["Ti", "2a", 0.4726, 0.0858, 0.379], ["O", "2a", 0.0334, 0.3308, 0.5178], ["O", "2a", 0.0297, 0.8959, 0.686], ["O", "2a", 0.0864, 0.7929, 0.9076], ["O", "2a", 0.1033, 0.3861, 0.7266], ["O", "2a", 0.1216, 0.2734, 0.9303], ["O", "2a", 0.1741, 0.6319, 0.1952], ["O", "2a", 0.2233, 0.0508, 0.3924], ["O", "2a", 0.2733, 0.6612, 0.5932], ["O", "2a", 0.3274, 0.0217, 0.8084], ["O", "2a", 0.3834, 0.2782, 0.1028], ["O", "2a", 0.4033, 0.7633, 0.0611], ["O", "2a", 0.4381, 0.4001, 0.3154], ["O", "2a", 0.476, 0.3302, 0.5197], ["O", "2a", 0.4897, 0.8919, 0.2704]], "relaxed_in": "r²SCAN", "starting_structure": "a measured one from the Crystallography Open Database"}, "notes_on_the_results": {"notes": ["The calculation was stopped at our limit on time or memory, which doesn't show that ACBN0 fails here."]}, "run_times": {"this_calculation": ["Octopus, PBEsol ACBN0 self-consistent DFT+U ground state, unfinished (44 atoms, 16 k-points, 34×46×78 real-space grid): 5.8 h on 32 vCPUs (Intel Xeon)."]}}